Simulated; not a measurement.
{"formula": "YPtSb", "space_group": "F-43m", "property": "the band gap in LAK, TASK, mTASK or HLE17, semilocal stand-ins for a hybrid", "method": {"name": "a meta-GGA made for gaps, starting from the crystal as relaxed in r²SCAN", "program": "VASP 6.6.1", "settings": {"functional": "LAK"}, "run_in": "LAK", "in_general": "Each meta-GGA is self-consistent on the ground state's structure and magnetic order, without spin–orbit coupling. In our tests against measured gaps, mean errors for s–p semiconductors and wide-gap insulators were: TASK +0.1 and −0.5 eV, mTASK +0.4 and +0.5, LAK −0.2 and −2.4, HLE17 −0.3 and −1.7, and r²SCAN −0.6 and −2.5. All were low for oxides with empty d shells, and TASK averaged −0.7 in oxides and fluorides. VASP gives the levels, and our own scripts find the band edges. Any check in GPAW calls Libxc through a wrapper of our own for LAK and HLE17, and makes some of its PAW files afresh."}, "values": {"band_gap_in_LAK_in_eV": 0.61, "excess_of_the_least_direct_gap_over_the_band_gap_in_LAK_in_eV": 0}, "structure": {"cell": {"a": 6.585}, "sites": [["Y", "4a", 0, 0, 0], ["Pt", "4c", 0.25, 0.25, 0.25], ["Sb", "4b", 0.5, 0.5, 0.5]], "relaxed_in": "r²SCAN", "starting_structure": "a measured one from the Crystallography Open Database"}, "notes_on_the_results": {"notes": ["Band gap in LAK, by VASP, on the structure that r²SCAN gave: 0.61 eV, direct, at Γ.", "Band gap in r²SCAN itself, by our DFT code in the ground state: 0.46 eV, direct, at Γ."]}, "run_times": {"this_calculation": ["VASP, LAK ground state and band-edge search (3 atoms, 7×7×7 k-mesh): 67 s on 16 vCPUs (AMD EPYC)."]}}